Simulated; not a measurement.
{"title": "On bare wurtzite ZnO(10-10), SiCl₄ converts the oxide: one Zn atom leaves with Cl ligands, and the rest of the reagent stays", "sort": "conversion", "process": "A model of a step in thermal atomic layer etching. Materials and reagents are varied systematically, so this pair needn't be a known or workable etch.", "surface": "bare wurtzite ZnO(10-10). The reacting atom is one of the top Zn atoms, chosen for its low coordination. It starts with 3 O as neighbours.", "notation": "Each energy is that of its equation's right side less the left, so it's negative where energy is released. What isn't in square brackets is a gas.", "series": [{"series": "On oxides, SiCl₄ converts the oxide: a metal atom leaves with Cl ligands, and the rest of the reagent stays", "what_changes": "the surface", "here": "bare wurtzite ZnO(10-10)"}, {"series": "On bare wurtzite ZnO(10-10), a reagent converts the oxide: one Zn atom leaves with Cl ligands, and the rest of the reagent stays", "what_changes": "the reagent", "here": "SiCl₄"}, {"series": "On bare wurtzite ZnO(10-10), MCl₄ converts the oxide: one Zn atom leaves with Cl ligands, and the rest of the reagent stays", "what_changes": "the central atom M", "here": "Si"}], "method": {"slab": "The slab was cut from the bulk crystal, with 4 bilayers, of which the lowest 2 are held. Its back is bare and relaxed. For this record DFT relaxed all but the 64 held atoms of the slab's 128 (Zn₆₄O₆₄), in a periodic cell of 12.23 by 12.23 Å at 116° (1.34 nm²) that is 30 Å high.", "dft": "Plane-wave PAW DFT in our DFT code, with a cutoff of 570 eV (around which the plane waves fade out), the Γ point alone, Gaussian smearing of 0.02 eV and a dipole correction. Each gas is one molecule in a box, at the same cutoff. Structures were converged on r²SCAN+rVV10's own forces, to 0.03 eV/Å unless a doubt says otherwise, by our optimiser, in which a learned potential only chooses the next point. Each energy is then a single point with a search for lower electronic states, magnetic ones included. The values in HSE06-D3(BJ), rev-vdW-DF2, RPBE and ωB97M-V are such single points on r²SCAN+rVV10's structures, and not those methods' own minima or saddles. RPBE has no dispersion term, so can put a state that dispersion binds, as it does a large adsorbed molecule, far too high.", "search": "Each changed surface was searched with the potential PET-MAD-S 1.6, learned from r²SCAN without spin, with D3(BJ) added, in 432 relaxations from random starts, short hot dynamics, ligands placed anew and hops of anions. Only forms in which every ligand is whole and bonded to some metal atom or the new centre, and no other metal atom has moved by over 1.6 Å, were counted. Those counts include a deeper search, from new starts and with more moves of anions, for the surface with 1 Si in place of its Zn atom, and 2 Cl adsorbed. Molecules' shapes and spins were searched with the learned potential OrbMol-v2. DFT relaxed the lowest one or few of each, and its own lowest is given. A lower form may exist."}, "known_errors": ["This sort of step hasn't been checked against measurements on surfaces.", "A search with twice the effort and another seed led DFT to a form of one of the changed surfaces over 0.1 eV lower in 11 of 46 repeated cases (by up to 1.33 eV). Those repeats were made without any deeper search. On halides, slabs with 1.5 to 2.1 times the atoms changed 12 cases' energies by 0.076 eV on average (2.1% of their mean size), and by at most 0.22. VASP, on the same structures and where it found the same total moments, changed 26 cases' energies by 0.035 eV on average (1.3% of their mean size), and by at most 0.18. A finer k-mesh changed 24 cases' energies by 0.007 eV on average (0.2% of their mean size), and by at most 0.08.", "With two or more ligands on the atom, one search alone can miss a far lower form. ", "Molecules and crystals passed our check of the changes between like cases, against measured or tabulated enthalpies, which include the vibrations that these energies lack. r²SCAN+rVV10's mean errors, with their shares of the enthalpies' mean size, were 0.17 eV (5%) for 19 sublimations of halides, 0.10 eV (9%) for 13 gaseous dimers and adducts, 0.31 eV (33%) for 9 gas reactions that each exchange two to four F for Cl (half of it from InF₃ alone) and 0.33 eV (35%) for 4 reactions that form gaseous acetylacetonates. In the first two groups its values mostly lie above the enthalpies. On r²SCAN+rVV10's structures the four shares were 4, 8, 50 and 52% in HSE06-D3(BJ); 11, 10, 39 and 46% in rev-vdW-DF2; 43, 42, 41 and 53% in RPBE; 4, 5, 35 and 24% in ωB97M-V.", "Energies are electronic ones, extrapolated to no smearing, with no zero-point, thermal or entropy terms and no spin–orbit coupling. They hold for this slab and coverage, and the slab's size wasn't varied for this case.", "These are differences between minima. No barrier was calculated, nor any decomposition of the ligands, and each gas is the one written molecule, though some would condense or form larger ones.", "A conversion counts from the free reagent and the bare surface, so it includes the binding of all that stays. The merely adsorbed reagent may lie far lower, so a negative value doesn't show that the oxide is etched."], "values": [{"quantity": "energy of the conversion", "definition": "[the starting surface] + SiCl₄ → [the surface with 1 Si in place of its Zn atom, and 2 Cl adsorbed] + ZnCl₂", "eV": {"r²SCAN+rVV10": -2.96, "HSE06-D3(BJ)": -3.2, "rev-vdW-DF2": -2.88, "RPBE": -2.72, "ωB97M-V": -3.31}, "agreement": "The 4 methods with dispersion agree on the sign, and span 0.43 eV, or 15% of r²SCAN+rVV10's value. RPBE, without dispersion, has the same sign as r²SCAN+rVV10."}], "states": {"about": "All of these are r²SCAN+rVV10's, unless a key names another method. An atom's number is its place in the cell, and a bonded neighbour is any atom within about 1.3 times the sum of the covalent radii. A slab's gap and edges are those of the whole thin slab at its k-points, surface states and underside included, so they aren't the material's own. Where a molecule has no bound empty level, its LUMO is a state of its box. The dipole is the whole cell's, and is positive where its positive end is on top. Numbers differ from state to state. Positions are those of the reacting atom, its ligands and their bonded neighbours, or of the atoms around a vacancy, with the vacuum along +z.", "each": [{"state": "the starting surface", "formula": "Zn₆₄O₆₄", "bonded_neighbours_Å": {"Zn115": "O123 1.84, O107 1.91, O110 1.91"}, "bonds_that_tie_it_to_the_surface_Å": {"Zn115": [1.84, 1.91, 1.91]}, "bader_charges_e": {"Zn115": 1.25}, "gap_eV": {"r²SCAN+rVV10": 1.26, "HSE06-D3(BJ)": 2.55}, "band_edges_from_the_vacuum_eV": {"r²SCAN+rVV10": {"highest_filled": -5.91, "lowest_empty": -4.65}, "HSE06-D3(BJ)": {"highest_filled": -6.72, "lowest_empty": -4.17}}, "dipole_e_Å": -0.02, "positions_Å": "O107 -3.77 9.94 14.35; O110 -5.47 7.20 14.35; Zn115 -3.92 8.13 14.97; O123 -2.39 7.18 15.32"}, {"state": "SiCl₄", "formula": "SiCl₄", "bonded_neighbours_Å": {"Si1": "Cl3 2.02, Cl2 2.02, Cl5 2.02, Cl4 2.02"}, "bader_charges_e": {"Si1": 3.03, "Cl5": -0.76}}, {"state": "the surface with 1 Si in place of its Zn atom, and 2 Cl adsorbed", "formula": "Zn₆₃SiO₆₄Cl₂", "other_starts_relaxed_by_dft_lie_higher_by_eV": [0.1, 0.19], "bonded_neighbours_Å": {"Si128": "O122 1.61, O107 1.64, O110 1.68, Cl130 2.04"}, "bonds_that_tie_it_to_the_surface_Å": {"Si128": [1.61, 1.64, 1.68]}, "ligands'_bonds_to_metal_atoms_Å": ["Cl: Cl129–Zn115 2.29, Cl129–Zn116 2.39", "Cl: Cl130–Si128 2.04"], "bader_charges_e": {"Si128": 3.24, "Cl129": -0.6, "Cl130": -0.79, "sum over the ligands": -1.39}, "gap_eV": {"r²SCAN+rVV10": 1.32, "HSE06-D3(BJ)": 2.62}, "band_edges_from_the_vacuum_eV": {"r²SCAN+rVV10": {"highest_filled": -6.32, "lowest_empty": -5.01}, "HSE06-D3(BJ)": {"highest_filled": -7.2, "lowest_empty": -4.58}}, "dipole_e_Å": -0.31, "positions_Å": "O107 -3.88 9.67 14.43; O110 -5.32 7.35 14.44; Zn115 -2.06 11.22 15.59; Zn116 -0.68 13.65 15.34; O122 -2.70 7.35 15.00; Si128 -4.06 8.21 15.14; Cl129 -1.86 12.79 17.23; Cl130 -4.53 8.47 17.10"}, {"state": "ZnCl₂", "formula": "ZnCl₂", "bonded_neighbours_Å": {"Zn1": "Cl3 2.05, Cl2 2.05"}, "bader_charges_e": {"Zn1": 1.09, "Cl2": -0.55, "Cl3": -0.55}, "homo_lumo_gap_eV": {"r²SCAN+rVV10": 5.9, "HSE06-D3(BJ)": 6.79}, "positions_Å": "Zn1 8.00 8.00 8.00; Cl2 9.57 6.68 8.10; Cl3 6.44 9.32 7.91"}]}, "run_times": ["r²SCAN+rVV10 relaxation in our DFT code, with the learned potential PET-MAD choosing the steps, 4 runs (128 to 130 atoms): 30 to 93 s each on 16 vCPUs (AMD EPYC).", "r²SCAN+rVV10 single point in our DFT code, with a search for lower electronic states, 4 runs (128 to 130 atoms): 71 to 86 s each on 16 vCPUs (AMD EPYC).", "search for low forms with the learned potential PET-MAD and D3(BJ), 2 runs (129 to 130 atoms): 1,214 to 1,742 s each on 16 vCPUs (AMD EPYC).", "search for low forms with the learned potential PET-MAD and D3(BJ), 3 runs (128 to 130 atoms): 1,458 to 2,413 s each on 32 vCPUs (AMD EPYC).", "rev-vdW-DF2 single point in our DFT code, with a search for lower electronic states, 2 runs (128 to 130 atoms): 40 to 84 s each on 16 vCPUs (AMD EPYC).", "RPBE single point in our DFT code, with a search for lower electronic states, 2 runs (128 to 130 atoms): 31 to 55 s each on 16 vCPUs (AMD EPYC).", "HSE06-D3(BJ) single point in our DFT code, with a search for lower electronic states (128 atoms): 13 s on one H200.", "ωB97M-V single point in our DFT code, with a search for lower electronic states (128 atoms): 30 s on one H100.", "search for a molecule's low forms with the learned potential OrbMol-v2, 2 runs (3 to 5 atoms): 13 to 17 s each on 8 vCPUs (AMD EPYC).", "r²SCAN+rVV10 relaxation of a molecule in our DFT code, with the learned potential OrbMol-v2 choosing the steps, 2 runs (3 to 5 atoms): 16 to 17 s each on 16 vCPUs (AMD EPYC).", "r²SCAN+rVV10 single point of a molecule in our DFT code, with a search for lower electronic states, 2 runs (3 to 5 atoms): 31 to 41 s each on 8 vCPUs (AMD EPYC).", "rev-vdW-DF2 single point of a molecule in our DFT code, with a search for lower electronic states, 2 runs (3 to 5 atoms): 20 to 23 s each on 8 vCPUs (AMD EPYC).", "RPBE single point of a molecule in our DFT code, with a search for lower electronic states, 2 runs (3 to 5 atoms): 10 s each on 8 vCPUs (AMD EPYC).", "HSE06-D3(BJ) single point of a molecule in our DFT code, with a search for lower electronic states, 2 runs (3 to 5 atoms): 24 to 25 s each on 8 vCPUs (AMD EPYC).", "ωB97M-V single point of a molecule in our DFT code, with a search for lower electronic states, 2 runs (3 to 5 atoms): 72 to 87 s each on 8 vCPUs (AMD EPYC).", "HSE06-D3(BJ) single point in our DFT code, with a search for lower electronic states (130 atoms): 379 s on 16 vCPUs (AMD EPYC).", "ωB97M-V single point in our DFT code, with a search for lower electronic states (130 atoms): 1,263 s on 16 vCPUs (AMD EPYC)."]}